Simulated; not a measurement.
{"formula": "Mg3RuO6", "space_group": "R-3", "property": "magnetocrystalline anisotropy and orbital moments", "method": {"name": "r²SCAN with spin–orbit coupling, by second variation with a local stand-in for r²SCAN's exchange–correlation kernel in the spins' response", "program": "dft", "known_error": "On 20 ferromagnetic metals in our tests, given their measured structures and orders, it had the measured easy direction for 15 and the anisotropy constant within a factor of two for 10, but another order can reverse its sign."}, "notes": ["These values belong to the calculated collinear order, which may well not be the real one, and another order would have others.", "The finest k-mesh has 1,600 points, with 123 empty bands and a smearing of 0.1 eV.", "An element's sites are numbered as they come in the structure.", "The remaining notes are on the crystal's structure and ground state.", "Without a U, r²SCAN can turn an insulating oxide or halide with moments into a metal.", "r²SCAN can give a metal moments that are too large, or that the real one lacks, and can choose the wrong order."], "caution": "The crystal's structure or ground state is in some doubt; see the notes after the results.", "structure": {"cell": {"a": 8.556, "c": 10.108}, "sites": [["Mg", "18f", 0.0415, 0.2671, 0.2052], ["Ru", "3a", 0, 0, 0], ["Ru", "3b", 0, 0, 0.5], ["O", "18f", 0.0218, 0.1869, 0.8846], ["O", "18f", 0.0226, 0.1973, 0.3977]], "relaxed_in": "r²SCAN", "starting_structure": "a calculated one from the Alexandria database"}, "values": {"anisotropy_constant_MJ_per_m3": null}, "ground_state": {"method": "r²SCAN", "program": "dft", "energy_above_hull_meV_per_atom": 59, "magnetic_order": "ferromagnetic"}, "notes_on_the_results": {"notes": ["None of the figures below is given as a value, since it is an oxide or a halide that comes out as a metal, which is often false and then spoils the anisotropy.", "Spin–orbit coupling is added to the collinear state by second variation. In r²SCAN the spin moments within atomic spheres are Ru1 1.25, Ru2 1.03, O1 0.07, O2 0.05 μB. The net spin moment gives μ₀M = 0.22 T.", "The easy axis comes out as c. Spins at right angles to it, along a, cost 0.078 meV per magnetic atom more, so K = 0.117 MJ/m³, to within about 0.092 from the k-points and their smearing.", "Orbital moments within atomic spheres, in second variation, with the spins along c and then along a, and positive where parallel to the atom's spin: Ru1 −0.047 and −0.060; Ru2 −0.072 and −0.064; O2 −0.002 and −0.003 μB.", "The remaining notes are on the crystal's structure and ground state.", "The Ru ions lie on a symmetry axis and, by a rough count from the net moment, may have their d level partly filled. Uniform strains that split it led to no clearly lower state, but no run started from a Jahn–Teller distortion that alternates from ion to ion. So r²SCAN could have missed a gap that needs such a distortion, or an order of the orbitals or charges.", "The ground state leaves out spin–orbit coupling, which is strong on Ru, and can change or remove the moments, and with them the order and any gap."]}, "run_times": {"this_property": ["r²SCAN single point with force-theorem magnetic anisotropy, 2 runs (20 atoms, 200 k-points, spin-polarised): 40 s and 2.2 min (1,600-point k-mesh for the non-self-consistent bands) on 16 vCPUs (AMD EPYC).", "pymatgen, Ewald sums of magnetic dipoles: 1 s on 4 vCPUs (Intel Xeon).", "Together these used 46 vCPU-minutes."]}}